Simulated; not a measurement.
{"formula": "MgRhGa", "space_group": "I4mm", "property": "plasma frequency and Fermi velocity", "method": {"name": "r²SCAN", "program": "The DFT code and BoltzTraP2 26.3.1", "known_error": "In our tests on 28 metals, its plasma frequencies missed the measured ones by 13% in the median and were mostly too high, most of all in the magnets Fe and FeSn, at 1.7 and 2.6 times the measured."}, "notes": ["BoltzTraP2 interpolated the bands from 387 irreducible k-points. The sums over the Fermi surface are at 300 K, without spin–orbit coupling. The plasma frequency is Drude's, unscreened. All electrons are taken to have one mean free path λ, which isn't calculated. Correlations that make electrons heavier are left out.", "These are the figures of the magnetic order that is given, and can change much with that order."], "caution": "The crystal's structure or ground state is in some doubt; see the notes after the results.", "values": {"plasma_frequency_eV": 4.78, "rms_fermi_velocity_1e5_m_per_s": 5.8, "resistivity_times_mean_free_path_1e-16_ohm_m2": 13.4, "lowest_plasma_frequency_eV": 4.66, "highest_plasma_frequency_eV": 5.01, "resistivity_times_mean_free_path_along_best_axis_1e-16_ohm_m2": 13.2, "resistivity_times_mean_free_path_along_worst_axis_1e-16_ohm_m2": 13.7, "spin_polarisation_of_current_percent": 30}, "structure": {"cell": {"a": 3.154, "c": 9.226}, "sites": [["Mg", "2a", 0, 0, 0], ["Rh", "2a", 0, 0, 0.3265], ["Ga", "2a", 0, 0, 0.6917]], "relaxed_in": "r²SCAN", "starting_structure": "a calculated one from the Alexandria database"}, "ground_state": {"method": "r²SCAN", "program": "dft", "energy_above_hull_meV_per_atom": 67, "magnetic_order": "ferromagnetic"}, "notes_on_the_results": {"notes": ["The plasma frequency is 4.66 eV in the ab plane and 5.01 along c, with a root mean square of 4.78.", "The resistivity times λ is 13.2 × 10⁻¹⁶ Ω m² in the ab plane and 13.7 along c, with a harmonic mean of 13.4.", "The mean plasma frequency is 3.85 eV for the majority spin and 2.82 eV for the minority spin, which add in squares. In these sums the two spins have 0.24 and 0.16 states per eV and atom, with root-mean-square velocities of 6.06 and 5.39 × 10⁵ m/s. With one relaxation time, the current's spin polarisation is 30%, in favour of the majority spin.", "The remaining notes are on the crystal's structure and ground state.", "DFT often gives a metal weak moments that the real one lacks, so this one's may not be real."]}, "run_times": {"this_property": ["r²SCAN single point with band energies, 2 runs (3 atoms, 4,608 k-points, spin-polarised): 27 s (bands at 161 k-points) and 40 s (bands at 320 k-points) on 4 vCPUs.", "r²SCAN single point with band energies (3 atoms, 4,608 k-points, bands at 387 k-points, spin-polarised): 12 s on 16 vCPUs (Intel Xeon).", "BoltzTraP2, band interpolation and Boltzmann transport, 2 runs (3 atoms, 5 bands): 10 s (161 irreducible k-points) and 10 s (387 irreducible k-points) on 4 vCPUs (Intel Xeon).", "Together these used 9.0 vCPU-minutes."]}}